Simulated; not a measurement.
{"series": "the passivants of one O vacancy (at O117, a vacancy of O) in a stack of amorphous Al₂O₃ on amorphous In₃GaZn₂O₈, by the passivant", "what_changes": "the passivant", "about": "These values are gathered from the members' own records, and the series may have further members that aren't given here. A pair of members is compared in the methods that have both. The methods disagree on it if two put it in opposite orders, each by more than any stated margin, and it's otherwise too close to tell if one is within that margin. Signs are counted likewise. A percentage is null where the mean size is within the margin. Agreement between methods doesn't show that they're right.", "quantities": [{"quantity": "the binding energy against the free atoms or radicals, in eV, with the Fermi level at mid-gap in amorphous In₃GaZn₂O₈", "methods_and_checks": ["Plane-wave PAW DFT, with waves that fade out about a cutoff of 510 eV and end at 561, the one k-point (¼, ¼, ¼) and 0.01 eV of Gaussian smearing. The meta-GGA r²SCAN and the screened hybrid HSE06 each relaxed all the atoms, at a fixed lattice. The learned potential PET-MAD proposed the forms. Each defect is in its lowest held charge, and a group such as OH is whole unless a note says otherwise. A layer's band edges are calculated apart, in the same functional on a k-mesh, and lined up by the potential at its inner atoms. They are the bulk material's, and lack a thin layer's confinement, though a monolayer's are those of the lone sheet. A crystal's have r²SCAN's shift from spin–orbit coupling, which nothing else has, and a glass's lie in the tails of its bands. Against 10 measured activation energies of H₂'s reaction with dangling bonds and of the H's loss, with zero-point terms, HSE06 was 0.35 eV off on average (16% of their size). That missed our marks, but beat predicting no change between like cases. The others' mean misses were: HISS 0.36 eV (17%), r²SCAN 0.39 eV (18%). At the Si and Ge of a channel, its barriers counted from H₂ in the gas were on average 0.33 eV too low (21%), and its energies to free an H atom 0.48 eV too high (18%). Some of the measured barriers count from H₂ dissolved in the oxide, which could move that first error by 0.1 eV (6%) either way. Those are all in Si, SiGe, SiC or SiO₂, and no other material's, passivant's or step's energy was checked. r²SCAN's anharmonic X–H stretches were on average 2.6% from 12 measured ones, some of them on free surfaces. That failed our check, as it did no better between like cases than predicting no change. Against 10 measured levels of dangling bonds at Si and SiC under SiO₂, HSE06 was 0.58 eV off on average (28% of the gap). That failed our check, as it did no better between like cases than predicting no change. On Si its +1/0 levels were on average 0.31 eV too low (28%), and its 0/−1 levels 0.13 eV too high (12%). On SiC those of a C adatom over a second-layer C, which may not be the measured centre, were 2.01 eV too high (62%). Against 46 measured levels of main-group defects in bulk crystals, placed in the middle of such stacks' channels, HSE06 gave a value for 43, and was 0.13 eV off on average (7% of the gap). That missed our marks, but beat predicting no change between like cases. Against 24 measured levels of transition metals placed likewise, HSE06 was 0.18 eV off on average (13% of the gap). That passed our check. Against 9 measured levels in insulators, which are less surely assigned, HSE06 gave a value for 7, and was 0.54 eV off on average (8% of the insulator's calculated gap), mostly too low. That missed our marks, but beat predicting no change between like cases. Against 36 measured valence offsets at insulators, HSE06 was 0.73 eV off on average (36% of their size), mostly too low. That missed our marks, but beat predicting no change between like cases. HSE06's isotropic hyperfine couplings were a median of 22% from 9 measured ones. That missed our marks, but beat predicting no change between like cases."], "members": [{"member": "F", "note": "At mid-gap HSE06 has the charge +2 when bare, and +1 with the passivant. Bare: In r²SCAN charge +2 lies 0.28 eV lower, by its relaxation alone, once the defect has moved to a site nearby, which isn't counted here.", "HSE06": 3.87, "HISS": 4.04, "r²SCAN": 4.55}, {"member": "H", "note": "At mid-gap HSE06 has the charge +2 when bare, and +3 with the passivant. In HSE06's charge +3 the passivant has left the vacancy's neighbours, and bonds only to O246. The vacancy has itself moved or spread, so that charge's energies and levels include a rearrangement, which the bare defect's may lack. In HSE06's charge +2 the passivant has left the vacancy's neighbours, and bonds only to O246. That charge's energies and levels are those of the open vacancy with the passivant beside it. In HSE06's charge +1 the passivant has left the vacancy's neighbours, and bonds only to O246. That charge's energies and levels are those of the open vacancy with the passivant beside it. Bare: In r²SCAN charge +2 lies 0.28 eV lower, by its relaxation alone, once the defect has moved to a site nearby, which isn't counted here. With the passivant: In HSE06 these atoms have left their sites in the clean stack, by up to 2.1 Å: in charge +3, O130. The energies and levels of such a charge include that rearrangement.", "HSE06": 4.5, "HISS": 4.47, "r²SCAN": 4.3}], "agreement": {"margin": 0.05, "all methods": {"on_each_member's_sign": {"agree": 2, "disagree": 0}, "on_each_pair's_order": {"agree": 0, "disagree": 1}}, "HISS against HSE06": {"on_each_member's_sign": {"agree": 2, "disagree": 0}, "on_each_pair's_order": {"agree": 1, "disagree": 0}, "mean_difference": 0.07, "mean_absolute_difference_as_percent_of_the_mean_size": 2.4, "mean_absolute_difference_in_changes_between_members_as_percent_of_their_mean_size": 31.7}, "r²SCAN against HSE06": {"on_each_member's_sign": {"agree": 2, "disagree": 0}, "on_each_pair's_order": {"agree": 0, "disagree": 1}, "mean_difference": 0.24, "mean_absolute_difference_as_percent_of_the_mean_size": 10.5, "mean_absolute_difference_in_changes_between_members_as_percent_of_their_mean_size": 139.7}}}, {"quantity": "the energy that passivation takes up, in eV, with atoms exchanged with their elements and the Fermi level at mid-gap in amorphous In₃GaZn₂O₈", "methods_and_checks": ["Plane-wave PAW DFT, with waves that fade out about a cutoff of 510 eV and end at 561, the one k-point (¼, ¼, ¼) and 0.01 eV of Gaussian smearing. The meta-GGA r²SCAN and the screened hybrid HSE06 each relaxed all the atoms, at a fixed lattice. The learned potential PET-MAD proposed the forms. Each defect is in its lowest held charge, and a group such as OH is whole unless a note says otherwise. A layer's band edges are calculated apart, in the same functional on a k-mesh, and lined up by the potential at its inner atoms. They are the bulk material's, and lack a thin layer's confinement, though a monolayer's are those of the lone sheet. A crystal's have r²SCAN's shift from spin–orbit coupling, which nothing else has, and a glass's lie in the tails of its bands. Against 10 measured activation energies of H₂'s reaction with dangling bonds and of the H's loss, with zero-point terms, HSE06 was 0.35 eV off on average (16% of their size). That missed our marks, but beat predicting no change between like cases. The others' mean misses were: HISS 0.36 eV (17%), r²SCAN 0.39 eV (18%). At the Si and Ge of a channel, its barriers counted from H₂ in the gas were on average 0.33 eV too low (21%), and its energies to free an H atom 0.48 eV too high (18%). Some of the measured barriers count from H₂ dissolved in the oxide, which could move that first error by 0.1 eV (6%) either way. Those are all in Si, SiGe, SiC or SiO₂, and no other material's, passivant's or step's energy was checked. r²SCAN's anharmonic X–H stretches were on average 2.6% from 12 measured ones, some of them on free surfaces. That failed our check, as it did no better between like cases than predicting no change. Against 10 measured levels of dangling bonds at Si and SiC under SiO₂, HSE06 was 0.58 eV off on average (28% of the gap). That failed our check, as it did no better between like cases than predicting no change. On Si its +1/0 levels were on average 0.31 eV too low (28%), and its 0/−1 levels 0.13 eV too high (12%). On SiC those of a C adatom over a second-layer C, which may not be the measured centre, were 2.01 eV too high (62%). Against 46 measured levels of main-group defects in bulk crystals, placed in the middle of such stacks' channels, HSE06 gave a value for 43, and was 0.13 eV off on average (7% of the gap). That missed our marks, but beat predicting no change between like cases. Against 24 measured levels of transition metals placed likewise, HSE06 was 0.18 eV off on average (13% of the gap). That passed our check. Against 9 measured levels in insulators, which are less surely assigned, HSE06 gave a value for 7, and was 0.54 eV off on average (8% of the insulator's calculated gap), mostly too low. That missed our marks, but beat predicting no change between like cases. Against 36 measured valence offsets at insulators, HSE06 was 0.73 eV off on average (36% of their size), mostly too low. That missed our marks, but beat predicting no change between like cases. HSE06's isotropic hyperfine couplings were a median of 22% from 9 measured ones. That missed our marks, but beat predicting no change between like cases."], "members": [{"member": "F", "note": "At mid-gap HSE06 has the charge +2 when bare, and +1 with the passivant. Bare: In r²SCAN charge +2 lies 0.28 eV lower, by its relaxation alone, once the defect has moved to a site nearby, which isn't counted here.", "HSE06": -3.09, "HISS": -3.39, "r²SCAN": -3.69}, {"member": "H", "note": "At mid-gap HSE06 has the charge +2 when bare, and +3 with the passivant. In HSE06's charge +3 the passivant has left the vacancy's neighbours, and bonds only to O246. The vacancy has itself moved or spread, so that charge's energies and levels include a rearrangement, which the bare defect's may lack. In HSE06's charge +2 the passivant has left the vacancy's neighbours, and bonds only to O246. That charge's energies and levels are those of the open vacancy with the passivant beside it. In HSE06's charge +1 the passivant has left the vacancy's neighbours, and bonds only to O246. That charge's energies and levels are those of the open vacancy with the passivant beside it. Bare: In r²SCAN charge +2 lies 0.28 eV lower, by its relaxation alone, once the defect has moved to a site nearby, which isn't counted here. With the passivant: In HSE06 these atoms have left their sites in the clean stack, by up to 2.1 Å: in charge +3, O130. The energies and levels of such a charge include that rearrangement.", "HSE06": -2.24, "HISS": -2.2, "r²SCAN": -1.97}], "agreement": {"margin": 0.05, "all methods": {"on_each_member's_sign": {"agree": 2, "disagree": 0}, "on_each_pair's_order": {"agree": 1, "disagree": 0}}, "HISS against HSE06": {"on_each_member's_sign": {"agree": 2, "disagree": 0}, "on_each_pair's_order": {"agree": 1, "disagree": 0}, "mean_difference": -0.13, "mean_absolute_difference_as_percent_of_the_mean_size": 6.4, "mean_absolute_difference_in_changes_between_members_as_percent_of_their_mean_size": 40.0}, "r²SCAN against HSE06": {"on_each_member's_sign": {"agree": 2, "disagree": 0}, "on_each_pair's_order": {"agree": 1, "disagree": 0}, "mean_difference": -0.165, "mean_absolute_difference_as_percent_of_the_mean_size": 16.3, "mean_absolute_difference_in_changes_between_members_as_percent_of_their_mean_size": 102.4}}}]}